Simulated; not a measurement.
{"formula": "Ag2Au3Ga2", "space_group": "C2/m", "property": "relaxed structure and formation energy", "method": {"name": "r²SCAN", "program": "dft", "known_error": "On alloys and other crystals with few anions or none in our tests, it missed measured formation enthalpies by 0.05 eV per atom and volumes by 1.5% on average. Its competing phases and elements may have used any of our builds. Put on one zero, their energies agreed within 0.13 meV per atom in nine of ten, but about one magnetic run in fifty ended in another state."}, "notes": ["The values with spin–orbit coupling rest on a further run, with no atom moved. All the others leave it out.", "The hull is built from a list of measured and predicted phases of these elements, in the same method. Most of those were relaxed by a learned potential and then loosely by DFT, which in a few left the potential's cell as it was.", "In our tests the cohesive energies of 22 transition metals missed by 0.4 eV per atom on average, and a compound carries its elements' errors in proportion.", "The states at the Fermi level are averaged over about 0.1 eV.", "A label such as Au1 counts that element's sites, in the structure's order.", "The formation energy is relative to fcc Ag, fcc Au and α-Ga.", "Our list of phases has no other structure of this formula, so none was compared."], "structure": {"cell": {"a": 9.81, "b": 3.957, "c": 6.635, "beta": 107.07}, "sites": [["Ag", "4i", 0.3958, 0, 0.2568], ["Au", "2a", 0, 0, 0], ["Au", "4i", 0.1314, 0, 0.4413], ["Ga", "4i", 0.3219, 0, 0.8145]], "relaxed_in": "r²SCAN", "before_relaxation": {"source": "a calculated one from the Alexandria database", "space_group": "C2/m", "cell": {"a": 9.647, "b": 4.099, "c": 6.555, "beta": 103.64}, "sites": [["Ag", "4i", 0.406, 0, 0.2678], ["Au", "2a", 0, 0, 0], ["Au", "4i", 0.1362, 0, 0.4361], ["Ga", "4i", 0.3107, 0, 0.8271]]}}, "values": {"formation_energy_eV_per_atom": -0.073, "energy_above_hull_meV_per_atom": 81, "cohesive_energy_eV_per_atom": 3.17, "band_gap_eV": 0.0, "states_at_fermi_level_per_eV_per_atom": 0.27, "unenhanced_sommerfeld_coefficient_mJ_per_K2_per_mol_of_atoms": 0.63, "density_g_per_cm3": 12.76, "volume_Å3_per_atom": 17.58, "magnetic_order": "none", "formation_energy_with_spin_orbit_eV_per_atom": -0.079, "band_gap_with_spin_orbit_eV": 0.0, "states_at_fermi_level_with_spin_orbit_per_eV_per_atom": 0.27, "dimensions_of_bonding": 3, "is_polar": false, "nearest_neighbours_Å": {"Au–Ga": 2.63, "Ag–Ga": 2.81}, "neighbours": {"Ag": "4 Ga (1 at 2.81, 2 at 2.85 and 1 at 2.94 Å), 7 Au at 2.88 to 3.18 Å and 1 Ag at 3.27 Å", "Au1": "4 Ga at 2.69 Å, 2 Au at 2.83 Å and 4 Ag at 2.98 Å", "Au2": "3 Ga (1 at 2.63 and 2 at 2.73 Å), 4 Au (1 at 2.83, 1 at 2.90 and 2 at 2.98 Å) and 5 Ag (2 at 2.88, 2 at 3.02 and 1 at 3.18 Å) [cuboctahedron]", "Ga": "5 Au (1 at 2.63, 2 at 2.69 and 2 at 2.73 Å) and 4 Ag (1 at 2.81, 2 at 2.85 and 1 at 2.94 Å)"}, "shortest_distances_of_other_pairs_Å": {"Ga–Ga": 3.64}, "lowest_mixture_of_other_formulas": [{"formula": "AuGa", "space_group": "Pnma", "share_of_atoms": 0.571, "formation_energy_eV_per_atom": -0.219, "structure_is_from": "the Materials Project"}, {"formula": "Ag3Au", "space_group": "Pm-3m", "share_of_atoms": 0.229, "formation_energy_eV_per_atom": -0.059, "structure_is_from": "the Materials Project"}, {"formula": "Ag4Au3", "space_group": "Immm", "share_of_atoms": 0.2, "formation_energy_eV_per_atom": -0.074, "structure_is_from": "Alexandria"}], "energy_above_that_mixture_meV_per_atom": 81}, "notes_on_the_results": {"notes": ["DFT reaches this structure both by itself and after a learned potential has taken the relaxation's first steps. No distortion of lower symmetry was looked for, except any that an order of spins or orbitals brings, so the crystal may be unstable against one.", "No lower state came from starting with parallel spins."]}, "run_times": {"relaxation_and_ground_state": ["The learned potential PET-MAD, first guess at the structure, which DFT may not use (7 atoms): 17 s on 4 vCPUs (AMD EPYC).", "r²SCAN single point, 5 runs (7 atoms): from 11 s (288 k-points, light settings) to 27 s (288 k-points, spin-polarised, light settings) on 4 vCPUs, summing to 87 s.", "r²SCAN single point (7 atoms, 784 k-points): 9 s on 16 vCPUs (Intel Xeon).", "r²SCAN relaxation, 2 runs (7 atoms, 7 steps): 20 s (300 k-points) and 40 s (784 k-points) on 16 vCPUs (Intel Xeon).", "r²SCAN relaxation (7 atoms, 128 k-points, 5 steps): 22 s on 4 vCPUs (Intel Xeon).", "r²SCAN single point with band energies (7 atoms, 400 k-points, bands at 533 k-points): 21 s on 16 vCPUs (Intel Xeon).", "r²SCAN single point with density of states (7 atoms, 192 k-points, 1,536-point k-mesh for the density of states): 10 s on 16 vCPUs (Intel Xeon).", "r²SCAN+SOC single point with density of states (7 atoms, 192 k-points, 1,536-point k-mesh for the density of states): 52 s on 16 vCPUs (Intel Xeon).", "Together these used 49 vCPU-minutes."]}}